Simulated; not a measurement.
{"formula": "CoRhSb2", "space_group": "Pmma", "property": "electric field gradients and quadrupole couplings", "method": {"name": "r²SCAN", "program": "dft", "known_error": "In our tests on 74 crystals, none a known magnet or with a U, 83 quadrupole couplings lay typically 10% from the measured ones, but small ones can be far off, and in four salts with nearly degenerate d orbitals Fe's Mössbauer splittings were mostly 1.6 to 3 times too large."}, "notes": ["The gradients are for atoms at rest. Vzz is the tensor's principal value of largest size. A coupling is the size of eQVzz/h, for the isotope's tabulated quadrupole moment Q (Stone, IAEA, INDC(NDS)-0833, 2021). A site's number counts its element's sites in the structure's order.", "Spin–orbit coupling is left out, which can move the gradients at and beside Sb. In our tests it moved some heavy elements' by next to nothing, and Bi's in Bi₂Se₃ by over half.", "The gradients are those of the magnetic state, whose order, uneven filling of the orbitals or slight distortion can give a site a gradient or an asymmetry that the structure's symmetry forbids. Where it makes a site's atoms differ, the largest is given. An NQR line leaves out the hyperfine field of that order, which would split it.", "The remaining notes are on the crystal's structure and ground state.", "r²SCAN puts the magnetic metals Cr, Fe and Co too low in energy beside many of their compounds, so one that has been made can seem unstable, most of all where that element is among its competing phases.", "r²SCAN can give a metal moments that are too large, or that the real one lacks, and can choose the wrong order."], "caution": "Some of these results are doubtful; see the notes after them.", "structure": {"cell": {"a": 5.419, "b": 3.924, "c": 6.809}, "sites": [["Co", "2a", 0, 0, 0], ["Rh", "2d", 0, 0.5, 0.5], ["Sb", "2e", 0.25, 0, 0.3227], ["Sb", "2f", 0.25, 0.5, 0.8426]], "relaxed_in": "r²SCAN", "starting_structure": "a calculated one from the Open Quantum Materials Database"}, "values": {"sites": {"Co": {"Vzz_1e21_V_per_m2": 1.21, "asymmetry": 0.95, "isotope": "59Co", "quadrupole_coupling_size_MHz": 12.3, "highest_NQR_line_MHz": 2.38}, "Rh": {"Vzz_1e21_V_per_m2": -6.91, "asymmetry": 0.07}, "Sb1": {"Vzz_1e21_V_per_m2": 8.62, "asymmetry": 0.93, "Vzz_axis": "along a", "isotope": "121Sb", "quadrupole_coupling_size_MHz": 113, "highest_NQR_line_MHz": 30.3}, "Sb2": {"Vzz_1e21_V_per_m2": 10.8, "asymmetry": 0.69, "Vzz_axis": "along a", "isotope": "121Sb", "quadrupole_coupling_size_MHz": 142, "highest_NQR_line_MHz": 39.6}}}, "ground_state": {"method": "r²SCAN", "program": "dft", "energy_above_hull_meV_per_atom": 126, "magnetic_order": "antiferromagnetic"}, "notes_on_the_results": {"notes": ["By Löwdin's projections, Sb1's p orbital along the axis of Vzz holds 1.06 electrons, and the two across it 1.12 each on average; Sb2's p orbital along the axis of Vzz holds 1.08 electrons, and the two across it 1.16 each on average. These counts move charge from anions to cations, so they compare only between sites with like neighbours, and to about 0.03 electron. In our tests an imbalance of under 0.2 electron followed the gradient poorly.", "At Co and Rh, a coarser mesh of k-points may change the gradient by up to a quarter, or by 0.04 × 10²¹ V/m² where it is small.", "Where the asymmetry is near 1, Vzz's sign and axis say little.", "The remaining notes are on the crystal's structure and ground state.", "The crystal's relaxation began in space group Pmc2_1 with 8 atoms in the primitive cell, and ended within 0.03 Å of the higher symmetry of space group Pmma."]}, "run_times": {"this_property": ["r²SCAN single point with electric field gradients, 2 runs (16 atoms, spin-polarised): 82 s (320 k-points) and 1.7 min (648 k-points) on 16 vCPUs.", "r²SCAN single point (16 atoms, 320 k-points, spin-polarised): 1.7 min on 16 vCPUs (Intel Xeon).", "Together these used 75 vCPU-minutes."]}}